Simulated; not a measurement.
{"formula": "SmTiGe", "space_group": "P4/nmm", "property": "phonon-limited electrical resistivity", "method": {"name": "An attempt at harmonic phonons and their coupling to each spin's electrons by linear response in PBEsol, without spin–orbit coupling, and then at the Boltzmann equation with the spins held as they came out, whose result our own script scales to the converged plasma energies", "program": "our DFT code"}, "notes": ["Magnons and disorder of the spins are left out. They add to the resistivity and mix the two spins' currents, the more so the nearer the ordering temperature is, which isn't calculated here. The 4f electrons of Sm are held in the core, so their moments neither scatter the carriers here nor count in telling which spin is the majority.", "These numbers are for spins that are held in order, which can itself make directions differ. If the real crystal orders only below 300 K, or not at all, then at 300 K its current isn't polarised, and any disordered moments may scatter more than the phonons do.", "It's in PBEsol since we don't run r²SCAN's linear response on magnets.", "The remaining notes are on the crystal's structure and ground state.", "A real form can lie above another if it is made at high pressure or temperature. DFT can also misrank two forms, as r²SCAN puts rutile above anatase, and hcp Co above bcc.", "Sm is calculated as trivalent, with its 4f electrons held in the core, so their moment and levels are left out. Its PAW file is pslibrary's, regenerated with an added f projector that was set by agreement with VASP.", "r²SCAN can give a metal moments that are too large, or that the real one lacks, and can choose the wrong order."], "caution": "Some of these results are doubtful; see the notes after them.", "values": {"resistivity_300K_microohm_cm": null}, "structure": {"origin_choice": 2, "cell": {"a": 4.078, "c": 7.938}, "sites": [["Sm", "2c", 0.25, 0.25, 0.3498], ["Ti", "2a", 0.75, 0.25, 0], ["Ge", "2c", 0.25, 0.25, 0.7703]], "relaxed_in": "r²SCAN", "starting_structure": "a calculated one from the Materials Project"}, "measured": ["The measured Néel temperature of its Sm atoms is 265 K, by magnetic susceptibility (Welter et al., Journal of Alloys and Compounds, 1999). The calculation holds the 4f electrons of Sm in the core, and so leaves out their moments."], "ground_state": {"method": "r²SCAN", "program": "our DFT code", "energy_above_hull_meV_per_atom": 8, "magnetic_order_without_4f_moments": "ferromagnetic"}, "notes_on_the_results": {"notes": ["No value is given. PBEsol loses or turns 70% of its moments, so the response would be of another state than the ground state's. Either state may be the real one.", "Its moments change by 48% with the smearing and k-points of the linear response, so they are too fragile for it. The run's numbers follow all the same. They may be far off.", "Our DFT code relaxed the crystal again in PBEsol, starting from the ground state's magnetic order, where its volume is 3.9% smaller and its cell's proportions change by 2%. The moments within its atoms' spheres are 63% below the ground state's, and its net moment is 0.05 μB per formula unit, against the ground state's 1.46. Linear response gave its harmonic phonons and their coupling to each spin's electrons, on a mesh that stands for a supercell 11 Å wide.", "With the spins held as they came out, the Boltzmann equation gives a perfect crystal 93.8 μΩ cm from phonons at 300 K, as the inverse of its mean conductivity. It is 75.7 in the plane of a and b, and 180 along c. The mean free path, weighted by the current, is 2.25 nm. That is so short that a real crystal's resistivity would begin to saturate.", "Carriers, in PBEsol: those of one spin have a plasma energy of 1.80 eV and 0.47 states per eV per atom, with λ = 0.45 and λ_tr = 0.49. Those of the other have a plasma energy of 1.72 eV and 0.49 states per eV per atom, with λ = 0.43 and λ_tr = 0.46. λ_tr counts each collision by how much it turns the current.", "The two spins conduct alike along every direction, so the current isn't polarised.", "By Drude's formula, the resistivity is scaled from the plasma energies on the Fermi surface's mesh to the converged ones. On half as many points along each axis of that mesh, it differs by up to 6%. For a spin that carries much of the current, the density of states on the mesh for the Fermi surface is 7% below the converged one, so λ is probably about as much too low. The phonons' own mesh wasn't refined. At q = (0, 0, 0.5), q = (0.5, 0, 0.5) and q = (0.5, 0.5, 0.5) in the reciprocal axes of the cell that is given, where a distortion would double the primitive cell, the phonons are merely interpolated, so an instability there could be missed.", "The remaining notes are on the crystal's structure and ground state.", "The crystal lies 8 meV per atom above another structure of this formula, a measured one (COD 1521590) in space group I4/mmm.", "A non-collinear magnetic order, of which none was calculated, is likely to be lower."], "on_the_method": {"known_error": "It leaves out magnons and disorder of the spins, and in our tests it gave 0.24 to 0.79 times the measured resistivities of seven magnets that are ordered at 300 K, and Fe's current a polarisation of 21%, against 77% measured in a film (arXiv:2412.20531), but no crystal in those tests has 4f moments. Those runs had passed the checks that this one failed."}}, "run_times": {"this_property": ["Our DFT code, PBEsol single point, 2 runs (6 atoms, spin-polarised): 27 s (720 k-points) and 44 s (64 k-points) on 4 vCPUs.", "Our DFT code, PBEsol relaxation (6 atoms, 294 k-points, spin-polarised, 6 steps): 55 s on 4 vCPUs (AMD EPYC).", "Our DFT code, PBEsol DFPT electron–phonon coupling with its ground state and Boltzmann resistivity (6 atoms, 216 k-points, 8-point q-mesh, 4,096-point fine k- and q-mesh, spin-polarised): 9.3 min on 16 vCPUs (AMD EPYC).", "Together these used 2.6 vCPU-hours."]}}